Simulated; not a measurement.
{"formula": "AsSeI", "space_group": "P2_1/c", "property": "relaxed structure and ground state", "method": {"name": "r²SCANh", "program": "dft", "in_general": "The crystal is relaxed with density functional theory in a plane-wave PAW code, using r²SCANh, a hybrid of r²SCAN with a tenth of exact exchange, with spin. DFT starts from a learned potential's guess (PET-MAD or PET-OMat) where that lies near the starting structure, and from the starting structure too where the guess goes far. A few collinear magnetic orders are tried wherever a moment survives, and the relaxation keeps the starting symmetry unless such an order lowers it. All this is at 0 K, for perfectly ordered crystals, without zero-point energy, spin–orbit coupling, a Hubbard U or long-range dispersion forces. Here r²SCAN relaxes each crystal first and searches its magnetic orders. r²SCANh then relaxes it again on a coarser k-mesh, and its energy is corrected to the usual mesh by the change that r²SCAN shows between the two. That leaves an error of about 2 meV per atom in an insulator, and up to 20 in a metal. Where both functionals give a crystal no moments and a gap of over 0.15 eV, and r²SCAN shows that the coarser mesh displaces its structure, that is corrected in the same way.", "caveats": ["Spin–orbit coupling, which is left out, may narrow this gap. In our tests on 207 iodides, pooled over methods from PBE and r²SCAN to hybrids and G₀W₀, it took 0.2 eV off the gap in the median, and up to 0.5."]}, "values": {"volume_Å3_per_atom": 33.36, "density_g_per_cm3": 4.66, "formation_energy_eV_per_atom": -0.186, "band_gap_eV": 2.36, "least_direct_gap_eV": 2.47, "magnetic_order": "none"}, "structure": {"cell": {"a": 9.253, "b": 4.369, "c": 13.266, "beta": 131.72}, "sites": [["As", "4e", 0.2109, 0.1768, 0.36], ["Se", "4e", 0.0827, 0.561, 0.1871], ["I", "4e", 0.354, 0.0003, 0.0779]], "relaxed_in": "r²SCANh", "starting_structure": "a measured one from the Crystallography Open Database", "before_relaxation": {"space_group": "P2_1/c", "cell": {"a": 8.839, "b": 4.189, "c": 12.729, "beta": 129.99}, "sites": [["As", "4e", 0.2187, 0.1378, 0.3608], ["Se", "4e", 0.0844, 0.5389, 0.1814], ["I", "4e", 0.3577, 0.0106, 0.0819]]}}, "measured": ["Measured at an unlisted temperature: a = 8.839 Å, b = 4.189 Å, c = 12.729 Å and β = 129.99° (Doklady Akademii Nauk SSSR 251, 1396, 1980; COD 1530126). The relaxed volume is 10.8% larger. In the measured cell, the relaxed fractional coordinates put every atom within 0.18 Å of its measured place."], "notes_on_the_results": {"notes": ["Relaxed AsSeI: space group P2_1/c, 12 atoms in the primitive cell, 33.36 Å³ per atom, 4.66 g/cm³", "Neighbours: As has 2 Se at 2.40 and 2.42 Å and 1 I at 2.65 Å [AsSe₂I trigonal pyramid]. Se has 2 As at 2.40 and 2.42 Å (99° apart). I has 1 As at 2.65 Å.", "The strongest bonds, judged by their lengths, form chains, and the shortest contact between those is As–I at 3.80 Å.", "Formation energy: −0.186 eV per atom, from grey As (space group R-3m), trigonal Se (space group P3_121) and solid I₂ (space group Cmce).", "Magnetism: no moments.", "r²SCAN had relaxed the crystal to 32.82 Å³ per atom.", "Band gap (r²SCANh): 2.36 eV, indirect, from Γ to the zone-boundary point k = (0.5, 0, 0). The least direct gap is 2.47 eV, at a point near k = (0.39, 0, −0.53). Spin–orbit coupling, which is left out, may narrow this gap. In our tests on 207 iodides, pooled over methods from PBE and r²SCAN to hybrids and G₀W₀, it took 0.2 eV off the gap in the median, and up to 0.5. On this structure r²SCAN's gap is 1.82 eV, and its least direct gap is 1.93 eV. Here k is in the reciprocal axes of the conventional cell."]}, "run_times": {"this_calculation": ["r²SCAN single point, 3 runs (12 atoms): from 12 s (12 k-points) to 56 s (24 k-points, spin-polarised) on 4 vCPUs (Intel Xeon), summing to 99 s.", "r²SCAN relaxation (12 atoms, 24 k-points, 14 steps): 3.1 min on 4 vCPUs (Intel Xeon).", "r²SCAN relaxation (12 atoms, 108 k-points, 2 steps): 13 s on 16 vCPUs (AMD EPYC).", "r²SCANh relaxation (12 atoms, 12 k-points, 8 steps): 7.0 min on 16 vCPUs (AMD EPYC).", "r²SCAN single point with band energies (12 atoms, 24 k-points, bands at 72 k-points): 9 s on 16 vCPUs (AMD EPYC).", "r²SCAN single point with band energies, 2 runs (12 atoms, 24 k-points): 15 s (bands at 10 k-points) and 24 s (bands at 32 k-points) on 4 vCPUs (Intel Xeon).", "r²SCANh single point with band energies (12 atoms, 30 k-points, bands at 2 k-points): 2.1 min on 16 vCPUs (AMD EPYC).", "Together these used 2.9 vCPU-hours."]}}